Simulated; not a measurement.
{"property": "binding of a point defect to a dislocation", "host": "Si", "host_structure": "diamond-cubic", "dislocation": "Frank partial of vacancy type", "burgers_vector": "1/3⟨111⟩, 3.14 Å long", "line": "⟨110⟩", "fault_plane": "{111}", "form": "5/7 ring, with every atom fourfold (rings as seen along the line), which in r²SCAN lies 0.07 eV/Å above the lowest form found", "defect": "interstitial B", "series": ["Interstitials at the Frank partial of vacancy type in Si, by defect", "Interstitial B at the dislocations of Si, by dislocation", "Interstitial B at the Frank partial of vacancy type in diamond-cubic elements, by host"], "definition": "The defect's energy in the perfect crystal less that at its best place found at the core, each over the same cell without it, so that a positive value means attraction. The defect is defined by the atoms added and removed, and may take any shape. The main value has the Fermi level at the middle of each method's own gap, and on each side the charge that HSE06 makes stable there, among those found. The cores' own bands keep their filling.", "cell": "A periodic cell of 616 atoms, 15.4 Å long along the line, has two straight dislocations of opposite sign, joined by a ribbon of intrinsic stacking fault. Each lies 16 Å from the nearest other, and the cell was strained to cancel its mean stress, except along the line. One dislocation takes the defect.", "method": "Plane-wave PAW DFT in our DFT code, at 0 K, with no vibrations or spin–orbit coupling. Every run has a cutoff of 330 eV (the middle of its fade, and below the program's default for many elements) and Gaussian smearing of 0.01 eV. r²SCAN relaxed the structures, at its own lattice. The values in HSE06 and a dielectric-dependent r²SCAN hybrid (8.5% exact exchange, which is 1/ε∞ in r²SCAN) are single points on those. Each supercell's energy follows our DFT code's search for lower electronic states, magnetic ones included. The reference is a perfect supercell of 576 atoms with the same length along the line. Forces are under 0.02 eV/Å, at the k-point (¼, ¼, ¼). Charged cells have Kumagai and Oba's correction, with r²SCAN's static permittivity (a mean of 11.7), and the two cells are aligned by the potential at the atoms farthest from the cores. A charge counts only where our own test finds its carriers bound to the defect, and not spread through the cell or along a core. A carrier that only a hybrid's own relaxation would trap is missed.", "search": "At the core the learned potential PET-MAD made 96 relaxations, from unlike hollows and other places and from random leaps. At each charge of the main search another learned potential relaxed 76 starts. In 160 more in all, the interstitial had changed places with a near atom. DFT relaxed 15 structures: the lowest of those, and at other charges its own lowest. The perfect crystal was searched likewise, with 15 in DFT.", "known_errors": "This kind of calculation missed its small check against measurements. In Si, r²SCAN binds neutral O 44% and neutral B 90% more strongly than measured, and neutral Au 53% more weakly, though measurements average over sites. A weaker check of sites, mostly against images of nitride alloys, passed with 9 of 10: in eight cases in GaN, AlN and diamond (four from one experiment) r²SCAN puts the solute on the observed side of the core, as its size alone would, and in GaN it picks the dislocation that gathers more Al, but not the one that gathers more Mg. Binding energies in other hosts, and the charge levels, are unchecked. In 15 repeats, a cell with 1.8 times the atoms changed r²SCAN's binding by 0.025 eV (3%) on average, and by up to 0.08 eV (20%) for a charged dopant in GaAs. In 5, a longer line changed it by 0.016 eV (1%) on average. In 29 random cases, two searches from different seeds, one twice as wide and neither with exchanges of atoms, gave main values within 0.05 eV in 25. For a vacancy and an interstitial in SiC they differed by 0.6 and 0.7 eV (19 and 66%). In 6 cases the energy at some charge differed by over 0.1 eV, so the other charges and the levels are less sure. On 67 bindings in 14 semiconductors, r²SCAN in VASP differed by 0.024 eV (2%) on average, and at most by 0.18 eV (43%), for Cu in InP. That leaves out five in which VASP ended in another spin state, and those in which it gave no value. In 58 tests of r²SCAN, PBEsol and RPBE on small cells, these settings gave forces within 0.5% of those at 600 eV with the default cores.", "charge": {"at_the_core": -1, "in_the_perfect_crystal": 1}, "binding_energy_eV": {"r²SCAN": 2.3, "HSE06": 2.24, "dielectric-dependent r²SCAN hybrid": 2.37}, "agreement": "All find attraction. They span 0.13 eV, or 6% of their mean size.", "by_charge": {"+3": {"r²SCAN at the core": "leaves holes in a band", "r²SCAN in the perfect crystal": "leaves holes in a band"}, "+1": {"r²SCAN at the core": "4 Si at 1.91–2.01 Å, 0.0 μB", "r²SCAN in the perfect crystal": "5 Si at 2.02–2.25 Å, 0.0 μB", "binding_eV": {"r²SCAN": 1.98, "HSE06": 1.87}}, "0": {"r²SCAN at the core": "4 Si at 1.92–2.01 Å, 1.0 μB", "r²SCAN in the perfect crystal": "4 Si at 1.98–2.13 Å, 1.0 μB", "binding_eV": {"r²SCAN": 2.55, "HSE06": 2.55}}, "−1": {"r²SCAN at the core": "4 Si at 1.97–2.02 Å, 0.0 μB", "r²SCAN in the perfect crystal": "4 Si at 1.94–2.09 Å, 0.0 μB", "binding_eV": {"r²SCAN": 2.8, "HSE06": 2.88}}, "−3": {"r²SCAN at the core": "not calculated", "r²SCAN in the perfect crystal": "leaves electrons in a band"}}, "charge_levels": {"about": "Transitions between the charges that count, in eV above the perfect crystal's valence edge, so with no shallow, hydrogen-like ones. HSE06 has only the charges that r²SCAN makes stable, or nearly so, in or near its gap, at the core or in the crystal. The core's are given only within the window in which the clean core stays neutral, as judged by the clean array's bands and by opening a bond to trap two carriers.", "r²SCAN": {"crystal's_gap": 0.77, "in_the_perfect_crystal": {"+1/−1": 0.64}, "window": [0.15, 0.54], "at_the_core": {"0/−1": 0.33}, "binding_eV_with_the_Fermi_level_at_the_window's_ends": [2.0, 2.6]}, "HSE06": {"crystal's_gap": 1.15, "in_the_perfect_crystal": {"+1/−1": 0.89}, "window": [0.17, 0.92], "at_the_core": {"+1/0": 0.3, "0/−1": 0.48}, "binding_eV_with_the_Fermi_level_at_the_window's_ends": [1.87, 2.88]}}, "by_place": {"about": "r²SCAN's binding at each unlike place that it relaxed, with the charge +1 there and in the perfect crystal. It leaves out 1 where the defect didn't hold that charge or the other dislocation changed, which may be lower.", "columns": ["x from the core's middle (Å)", "y", "the clean site's volume (% over the crystal's)", "nearest atoms", "binding (eV)"], "rows": [[1.6, -0.6, 2.7, "4 Si at 1.91–2.01 Å", 1.98], [-1.0, 1.4, -4.8, "4 Si at 1.91–1.99 Å", 1.95], [0.9, 0.1, 0.8, "4 Si at 1.97–2.02 Å", 1.9], [-1.9, -2.0, -4.5, "4 Si at 1.99–2.08 Å", 1.7]]}, "structures_in_r²SCAN": {"about": "Of the main states. Atoms are given in Å from the guest, with z along the line, and at the core y normal to {111}. The crystal's nearest neighbours are 2.36 Å apart. An interstitial's clean site is the six nearest atoms of the clean cell. A Löwdin charge depends on its basis, and suits only a comparison of the two places.", "clean_core": {"period_ang": 3.85, "in_7.70_ang_of_line": {"rings_of_3_4_5_or_7_atoms": {"5": 4, "7": 6}, "atoms_without_their_four_usual_neighbours": {}}, "shortest_and_longest_bonds_ang": {"Si–Si": [2.26, 2.56]}, "least_and_greatest_bond_angle_deg": [85, 134]}, "at_the_core": {"ang_from_the_core's_middle": 0.9, "side": "away from the extra half-plane (stretched)", "clean_site's_Voronoi_volume_percent_over_the_crystal's": 0.8, "electron's_potential_energy_at_the_clean_site_over_the_far_atoms'_eV": -0.11, "nearest_atoms": "4 Si at 1.97–2.02 Å", "host_atoms_that_moved_over_0.3_bonds": 0, "Lowdin_charge_e": -0.86, "moment_added_to_the_cell_muB": 0.0, "charge_correction_eV": 0.06, "atoms": ["B 0.00 0.00 0.00", "Si -0.92 -0.63 1.62", "Si 0.40 -1.20 -1.52", "Si 1.73 0.22 1.01", "Si -1.50 1.03 -0.89", "Si -1.39 -0.33 -2.78", "Si 1.00 -1.21 2.82", "Si 1.79 2.66 1.08", "Si 1.74 -0.07 -3.13", "Si -2.77 -2.05 1.25", "Si -1.63 0.91 3.25", "Si 0.77 3.59 -0.90", "Si -1.55 3.34 -0.87", "Si 0.62 -3.60 -1.13", "Si -3.80 0.73 -0.62", "Si 3.92 -0.76 0.75", "Si 1.70 2.48 -2.88"]}, "in_the_perfect_crystal": {"nearest_atoms": "5 Si at 2.02–2.25 Å", "host_atoms_that_moved_over_0.3_bonds": 1, "Lowdin_charge_e": -0.68, "moment_added_to_the_cell_muB": 0.0, "charge_correction_eV": 0.07, "atoms": ["B 0.00 0.00 0.00", "Si 0.00 -2.02 0.00", "Si 0.00 2.10 0.00", "Si -2.13 -0.69 0.00", "Si 1.07 -0.70 1.85", "Si 1.07 -0.69 -1.85", "Si -1.09 3.04 1.89", "Si -1.09 3.04 -1.90", "Si 2.19 3.04 0.00", "Si -3.32 -0.03 1.94", "Si 3.34 -0.03 1.90", "Si -3.32 -0.03 -1.94", "Si 3.34 -0.03 -1.90", "Si -0.02 -0.03 3.85", "Si -0.02 -0.03 -3.85", "Si 1.12 -3.16 1.94", "Si 1.12 -3.16 -1.94", "Si -2.24 -3.16 0.00"]}}, "run_times": ["r²SCAN relaxation of the host alone in the dipole's cell, with a search for lower electronic states, in our DFT code (616 atoms): 462 s on 32 vCPUs (AMD EPYC).", "a search of a defect's sites and shapes, with the learned potential PET-MAD, 2 runs (576 to 616 atoms): 284 to 610 s each on 16 vCPUs (AMD EPYC, Intel Xeon).", "r²SCAN relaxation of the defect in the dipole's cell, with a search for lower electronic states, in our DFT code, 15 runs (617 atoms): 30 to 68 s each on one H100.", "relaxations with a learned potential, and not DFT, 15 runs (577 to 617 atoms): 8 to 21 s each on one shared H100.", "r²SCAN relaxation of the host after the guest has left, in the dipole's cell, with a search for lower electronic states, in our DFT code, 2 runs (616 atoms): 30 to 31 s each on one H100.", "HSE06 single point of the defect in the dipole's cell, with a search for lower electronic states, in our DFT code, 3 runs (617 atoms): 53 to 57 s each on one H100.", "HSE06 single point of the host alone in the dipole's cell, with a search for lower electronic states, in our DFT code (616 atoms): 51 s on one H200.", "r²SCAN relaxation of carriers that the clean core traps, in the dipole's cell, with a search for lower electronic states, in our DFT code, 2 runs (616 atoms): 401 to 707 s each on 32 vCPUs (AMD EPYC).", "dielectric-dependent r²SCAN hybrid single point of the defect in the dipole's cell, with a search for lower electronic states, in our DFT code (617 atoms): 70 s on one H100.", "dielectric-dependent r²SCAN hybrid single point of the host alone in the dipole's cell, with a search for lower electronic states, in our DFT code (616 atoms): 67 s on one H200.", "r²SCAN relaxation of the host alone in the perfect supercell, with a search for lower electronic states, in our DFT code (576 atoms): 321 s on 32 vCPUs (AMD EPYC).", "r²SCAN relaxation of the defect in the perfect supercell, with a search for lower electronic states, in our DFT code, 14 runs (577 atoms): 323 to 1,119 s each on 32 vCPUs (AMD EPYC).", "r²SCAN relaxation of the defect in the perfect supercell, with a search for lower electronic states, in our DFT code (577 atoms): 64 s on one H100.", "HSE06 single point of the defect in the perfect supercell, with a search for lower electronic states, in our DFT code (577 atoms): 44 s on one H200.", "HSE06 single point of the host alone in the perfect supercell, with a search for lower electronic states, in our DFT code (576 atoms): 47 s on one H100.", "HSE06 single point of the defect in the perfect supercell, with a search for lower electronic states, in our DFT code, 2 runs (577 atoms): 51 to 52 s each on one H100.", "dielectric-dependent r²SCAN hybrid single point of the defect in the perfect supercell, with a search for lower electronic states, in our DFT code (577 atoms): 55 s on one H200.", "dielectric-dependent r²SCAN hybrid single point of the host alone in the perfect supercell, with a search for lower electronic states, in our DFT code (576 atoms): 56 s on one H200."]}